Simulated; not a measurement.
{"material": "Sc₃RuC₄ on c-BN(110)", "family": "contacts to nitride semiconductors", "design": {"semiconductor": "c-BN", "face": "(110)", "contact": "Sc3RuC4"}, "name": "Sc₃RuC₄ on c-BN(110)", "semiconductor": "c-BN", "semiconductor_face": "(110)", "contact": "Sc3RuC4", "contact_structure": "relaxed from COD 4302610", "contact_space_group": "Immm", "spin": "none, so any magnetic order is left out", "terminating_element": null, "segregated_element": null, "method": "Periodic cells of alternating semiconductor and contact, each with two interfaces and its own orientation of the contact, which takes the strain. The learned potential PET-MAD chose each cell's endings and arrangement. Our DFT code then relaxed all but the semiconductor's middle in r²SCAN (PAW, 480 eV). A barrier joins r²SCAN's Fermi level to the bulk's HSE06 band edges through the electrostatic potential in that middle, with spin–orbit coupling in the valence edge. It and the interface energy are means of the cell's two interfaces. The interface energy is against the bulk semiconductor and the strained contact, whose strain energy is the learned potential's, at the chemical potentials given, which are in the middle of any range that is left free, and against the pure element for any added atoms. That with no reservoir has each cell at the potentials that favour it least, of those that the two crystals allow. A relaxation has settled once its forces are under 0.12 eV/Å and the next step promises under 0.03 eV, or once they are under 0.35 eV/Å and two steps have gained under 0.03 eV.", "check_against_measurements": {"summary": "This method failed its comparison with measurements on such contacts. Against published electron barriers of 13 contacts on GaN and AlN, it was 1.16 eV off (root mean square), though studies of n-type and p-type layers differ by more than that among themselves. Within one study, the difference between two contacts was 1.00 eV off, which is worse than the 0.42 eV of predicting none. AlGaN₂, BN, most compounds and interface energies are unchecked. That comparison came before the search was made to favour stoichiometric faces, and a rerun of most of its cases was still worse than predicting none. The calculated gaps of GaN and AlN are 3.15 and 5.61 eV, against a measured 3.43 (Liu et al., MRS Proceedings) and 6.02 (Physical Review B 82, 075208, 2010). So these values are this method's, and aren't known to be a real contact's.", "properties": {}}, "notes": ["with one cell, the barrier is that of the arrangement found, and another search could give a different one", "every interface is clean and at 0 K; the search lets the outer 3 to 4 Å of each crystal mix, which for a reactive metal can take up most or all of the contact, as that may be only 11 Å thick", "the search is short and can miss the lowest arrangement, and the barriers have no image lowering or band bending", "the k-mesh is shifted to leave out the zone's centre, so states at a band's very edge aren't sampled; a negative barrier means that the Fermi level lies in the band, and its size is rough", "VASP supplied the band edges' small steps from the k-mesh to the true extrema, and the spin–orbit shift", "in choosing the cells, any more or less N than a stoichiometric face has was priced at whichever end of the semiconductor's range of chemical potentials favours it least"], "electron_barrier_eV": 3.02, "hole_barrier_eV": 2.76, "hse06_band_gap_eV": 5.78, "interface_energy_J_per_m2": 2.39, "interface_energy_with_no_reservoir_J_per_m2": 4.29, "values_are": "means over the cells", "cells_without_a_result": 0, "barrier_standard_error_eV": 0.61, "barrier_standard_error_is": "from the difference between a cell's two interfaces", "chemical_potentials_against_the_elements_eV": {"B": -1.32, "N": -1.32, "Sc": -0.59, "Ru": -1.76, "C": -0.44}, "cells": [{"contact_face": "(001)", "contact_strains_percent": [-1.5, -5.5], "area_angstrom2": 27.7, "formula": "C16B44N45Ru3Sc15", "electron_barrier_eV": 3.02, "hole_barrier_eV": 2.76, "interface_energy_J_per_m2": 2.39, "rough_electron_barriers_at_the_semiconductors_upper_and_lower_faces_from_the_field_in_its_middle_eV": [2.41, 3.62], "k_mesh": [6, 4, 1], "largest_force_eV_per_angstrom": 0.257, "relaxation_settled": true, "thickest_mixed_layer_angstrom": 0.0, "contact_atoms": 34, "contact_atoms_over_3.6_angstrom_from_the_semiconductors": 23, "structure_from_the_learned_potential": {"lattice_angstrom": [[2.555, 3.613, 0.0], [-5.11, 3.613, 0.0], [-1.251, 0.7, 33.83]], "species": ["Sc", "Sc", "C", "C", "C", "C", "Sc", "Sc", "Ru", "Sc", "N", "N", "B", "N", "B", "B", "N", "N", "B", "B", "B", "N", "N", "B", "B", "N", "B", "N", "B", "N", "N", "B", "N", "B", "N", "N", "N", "B", "B", "B", "N", "N", "N", "B", "B", "B", "N", "N", "N", "B", "B", "B", "N", "N", "N", "B", "B", "B", "N", "N", "N", "B", "B", "B", "N", "N", "N", "B", "B", "B", "B", "N", "B", "B", "N", "N", "B", "B", "N", "N", "N", "B", "B", "B", "N", "B", "N", "N", "B", "N", "N", "N", "B", "B", "B", "B", "N", "N", "N", "Sc", "Sc", "C", "C", "C", "C", "Sc", "Sc", "Sc", "Sc", "C", "C", "C", "C", "Ru", "Ru", "Sc", "Sc", "C", "C", "C", "C", "Sc", "Sc"], "cartesian_positions_angstrom": [[0.011, 2.885, -12.682], [-2.542, 4.686, -12.666], [-0.394, 5.007, -11.911], [-2.14, 2.579, -11.877], [2.175, 3.184, -11.86], [0.446, 0.754, -11.812], [-1.322, 1.09, -10.328], [-3.79, 2.803, -10.255], [-1.298, 3.74, -10.193], [1.241, 1.99, -10.071], [-3.816, 4.439, -8.288], [-1.266, 4.554, -8.248], [-0.032, 0.053, -8.234], [1.263, 4.492, -8.239], [-0.025, 3.719, -8.218], [-2.493, 3.697, -8.221], [-0.004, 2.682, -7.051], [-2.539, 2.706, -7.029], [-1.271, 5.466, -7.019], [1.279, 1.782, -7.025], [-1.277, 1.801, -7.02], [-2.561, 6.302, -7.023], [-3.838, 4.509, -5.744], [0.004, 3.612, -5.737], [-2.549, 3.617, -5.734], [-1.272, 4.518, -5.754], [-0.002, -0.011, -5.728], [-1.272, 0.893, -5.738], [1.275, 1.804, -4.459], [-0.001, 2.71, -4.475], [-2.547, 2.712, -4.472], [-1.273, 1.8, -4.461], [-2.556, 6.318, -4.467], [-1.271, 5.424, -4.464], [-1.278, 4.517, -3.194], [-3.832, 4.517, -3.194], [-1.278, 0.903, -3.194], [-2.555, 3.613, -3.194], [-5.11, 3.613, -3.194], [0.0, 3.613, -3.194], [-2.555, 2.71, -1.916], [-2.555, 6.323, -1.916], [0.0, 2.71, -1.916], [-1.278, 5.42, -1.916], [1.278, 1.807, -1.916], [-1.278, 1.807, -1.916], [-1.278, 4.517, -0.639], [-3.832, 4.517, -0.639], [-1.278, 0.903, -0.639], [-2.555, 3.613, -0.639], [0.0, 0.0, -0.639], [0.0, 3.613, -0.639], [-2.555, 2.71, 0.639], [-2.555, 6.323, 0.639], [0.0, 2.71, 0.639], [-1.278, 5.42, 0.639], [-3.832, 5.42, 0.639], [-1.278, 1.807, 0.639], [-1.278, 4.517, 1.916], [-3.832, 4.517, 1.916], [-1.278, 0.903, 1.916], [-2.555, 3.613, 1.916], [-5.11, 3.613, 1.916], [0.0, 3.613, 1.916], [-2.555, 2.71, 3.194], [-2.555, 6.323, 3.194], [0.0, 2.71, 3.194], [-1.278, 5.42, 3.194], [1.278, 1.807, 3.194], [-1.278, 1.807, 3.194], [0.004, 3.601, 4.464], [-1.279, 0.894, 4.469], [-2.558, 3.61, 4.459], [-0.002, -0.008, 4.46], [-1.277, 4.51, 4.474], [-3.837, 4.511, 4.472], [-1.281, 5.431, 5.707], [-1.284, 1.785, 5.739], [-0.008, 2.686, 5.75], [-2.558, 6.312, 5.74], [-2.557, 2.702, 5.748], [1.276, 1.793, 5.747], [-2.57, 3.631, 6.99], [-0.003, 3.571, 7.01], [1.254, 4.476, 7.024], [-0.009, -0.013, 7.029], [-3.844, 4.496, 7.035], [-1.273, 4.494, 7.036], [-1.305, 5.611, 8.032], [-2.545, 6.266, 8.286], [-0.037, 2.62, 8.31], [-2.581, 2.712, 8.318], [-1.312, 1.724, 8.315], [-3.804, 5.377, 8.355], [-0.073, 3.584, 9.43], [-2.534, 3.77, 9.519], [1.062, 4.468, 9.575], [-3.635, 4.651, 9.718], [-1.266, 3.838, 10.199], [-2.596, 6.96, 10.528], [-2.456, 1.755, 11.191], [1.092, 3.872, 12.64], [-1.742, 5.891, 12.656], [-3.314, 3.192, 12.706], [-0.891, 1.491, 12.713], [-1.22, 3.596, 13.292], [-3.808, 5.368, 13.285], [-3.798, 2.678, 14.916], [-1.235, 0.862, 14.904], [-3.393, 5.942, 15.62], [-0.83, 4.152, 15.608], [-4.203, 4.804, 15.623], [-1.638, 3.009, 15.618], [-5.068, 3.577, 17.279], [-2.507, 1.773, 17.275], [0.043, 2.677, 17.282], [-2.512, 4.484, 17.281], [-3.386, 5.964, 18.915], [-0.821, 4.154, 18.913], [-4.206, 4.813, 18.916], [-1.638, 2.998, 18.915], [-1.236, 0.867, 19.695], [-3.792, 2.68, 19.683]]}, "structure_relaxed_in_r2scan": {"lattice_angstrom": [[2.555, 3.613, 0.0], [-5.11, 3.613, 0.0], [-1.281, 0.653, 33.906]], "species": ["Sc", "Sc", "C", "C", "C", "C", "Sc", "Sc", "Ru", "Sc", "N", "N", "B", "N", "B", "B", "N", "N", "B", "B", "B", "N", "N", "B", "B", "N", "B", "N", "B", "N", "N", "B", "N", "B", "N", "N", "N", "B", "B", "B", "N", "N", "N", "B", "B", "B", "N", "N", "N", "B", "B", "B", "N", "N", "N", "B", "B", "B", "N", "N", "N", "B", "B", "B", "N", "N", "N", "B", "B", "B", "B", "N", "B", "B", "N", "N", "B", "B", "N", "N", "N", "B", "B", "B", "N", "B", "N", "N", "B", "N", "N", "N", "B", "B", "B", "B", "N", "N", "N", "Sc", "Sc", "C", "C", "C", "C", "Sc", "Sc", "Sc", "Sc", "C", "C", "C", "C", "Ru", "Ru", "Sc", "Sc", "C", "C", "C", "C", "Sc", "Sc"], "cartesian_positions_angstrom": [[0.034, 2.9, -12.688], [-2.532, 4.712, -12.677], [-0.361, 5.052, -11.938], [-2.127, 2.599, -11.909], [2.169, 3.207, -11.891], [0.438, 0.759, -11.848], [-1.324, 1.098, -10.286], [-3.802, 2.791, -10.22], [-1.306, 3.738, -10.258], [1.246, 1.991, -10.053], [-3.828, 4.443, -8.286], [-1.268, 4.552, -8.275], [-0.048, 0.039, -8.278], [1.262, 4.5, -8.221], [-0.03, 3.717, -8.219], [-2.492, 3.694, -8.24], [-0.006, 2.696, -7.041], [-2.536, 2.721, -7.022], [-1.272, 5.475, -7.043], [1.274, 1.792, -7.036], [-1.281, 1.813, -7.022], [-2.569, 6.308, -7.025], [-3.835, 4.517, -5.742], [0.001, 3.622, -5.745], [-2.547, 3.629, -5.747], [-1.271, 4.533, -5.755], [-0.008, 0.006, -5.75], [-1.281, 0.909, -5.728], [1.28, 1.81, -4.472], [0.001, 2.71, -4.47], [-2.556, 2.716, -4.469], [-1.279, 1.811, -4.467], [-2.554, 6.327, -4.472], [-1.277, 5.425, -4.474], [-1.278, 4.517, -3.194], [-3.832, 4.517, -3.194], [-1.278, 0.903, -3.194], [-2.555, 3.613, -3.194], [-5.11, 3.613, -3.194], [0.0, 3.613, -3.194], [-2.555, 2.71, -1.916], [-2.555, 6.323, -1.916], [0.0, 2.71, -1.916], [-1.278, 5.42, -1.916], [1.278, 1.807, -1.916], [-1.278, 1.807, -1.916], [-1.278, 4.517, -0.639], [-3.832, 4.517, -0.639], [-1.278, 0.903, -0.639], [-2.555, 3.613, -0.639], [0.0, 0.0, -0.639], [0.0, 3.613, -0.639], [-2.555, 2.71, 0.639], [-2.555, 6.323, 0.639], [0.0, 2.71, 0.639], [-1.278, 5.42, 0.639], [-3.832, 5.42, 0.639], [-1.278, 1.807, 0.639], [-1.278, 4.517, 1.916], [-3.832, 4.517, 1.916], [-1.278, 0.903, 1.916], [-2.555, 3.613, 1.916], [-5.11, 3.613, 1.916], [0.0, 3.613, 1.916], [-2.555, 2.71, 3.194], [-2.555, 6.323, 3.194], [0.0, 2.71, 3.194], [-1.278, 5.42, 3.194], [1.278, 1.807, 3.194], [-1.278, 1.807, 3.194], [0.002, 3.609, 4.468], [-1.279, 0.901, 4.475], [-2.554, 3.616, 4.463], [-0.001, -0.001, 4.468], [-1.275, 4.517, 4.473], [-3.832, 4.515, 4.473], [-1.278, 5.438, 5.719], [-1.276, 1.801, 5.751], [-0.001, 2.707, 5.752], [-2.554, 6.327, 5.743], [-2.551, 2.717, 5.75], [1.28, 1.806, 5.752], [-2.566, 3.645, 7.007], [0.014, 3.592, 7.022], [1.271, 4.501, 7.028], [0.003, 0.004, 7.056], [-3.836, 4.516, 7.026], [-1.263, 4.514, 7.035], [-1.295, 5.608, 8.081], [-2.532, 6.283, 8.284], [-0.018, 2.65, 8.307], [-2.568, 2.73, 8.315], [-1.288, 1.75, 8.341], [-3.798, 5.402, 8.363], [-0.055, 3.643, 9.405], [-2.529, 3.816, 9.496], [1.087, 4.509, 9.584], [-3.644, 4.67, 9.7], [-1.254, 4.008, 10.088], [-2.588, 7.002, 10.6], [-2.469, 1.739, 11.238], [0.939, 3.899, 12.7], [-1.678, 5.742, 12.723], [-3.395, 3.198, 12.717], [-0.846, 1.422, 12.745], [-1.249, 3.566, 13.358], [-3.805, 5.364, 13.299], [-3.816, 2.662, 14.942], [-1.245, 0.848, 14.934], [-3.41, 5.936, 15.669], [-0.851, 4.129, 15.673], [-4.207, 4.798, 15.669], [-1.654, 2.991, 15.678], [-5.086, 3.56, 17.325], [-2.53, 1.754, 17.323], [0.026, 2.657, 17.339], [-2.532, 4.466, 17.341], [-3.404, 5.946, 18.97], [-0.844, 4.135, 18.967], [-4.222, 4.797, 18.972], [-1.656, 2.981, 18.969], [-1.252, 0.845, 19.759], [-3.808, 2.659, 19.723]]}}], "notes_on_the_results": {"notes": ["the search could add or remove atoms at the chemical potentials given, as if from a reservoir, and the interface energy includes what that gained; had the two crystals been their only source, with pure elements left over, the same cells would give 4.29 J/m², or less if those elements reacted in turn"]}, "run_times": ["structure search with the learned potential PET-MAD (123 atoms): 684 s on 16 vCPUs (AMD EPYC).", "r²SCAN relaxation in our DFT code (123 atoms): 245 s on 16 vCPUs (AMD EPYC).", "r²SCAN single point in our DFT code (123 atoms): 296 s on 16 vCPUs (AMD EPYC)."]}